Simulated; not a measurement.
{"formula": "C9H9N3O6RbS2V", "space_group": "P-1", "property": "orbital make-up of the electronic states", "method": {"name": "r²SCAN+rVV10, with Löwdin's projections of the states", "program": "our DFT code", "known_error": "In our tests on 61 crystals, our DFT code and VASP agreed within 0.05 eV on a centre and 1 point on a share nine times in ten, but another choice of orbitals often changes a share by 10 to 60% of itself, and typically moves a centre by 0.1 eV, or by 0.3 for an early metal's d and 0.7 for a metal's p."}, "notes": ["Our DFT code projects the states on free atoms' orbitals, made orthogonal by Löwdin's method, and our own script averages over energy, so counts and shares are approximate.", "A shell's centre is the mean energy of the middle 80% of its filled states, over all its element's atoms, and its marks are the means around their 10% and 90% points. Its count includes its share of the bonds, so a formally empty shell has one too.", "Energies are from the valence-band top, and states are counted down to −12 eV, or −17 for Rb 4p. A shell may have gaps between its marks, so its centre is a mean and needn't be a level. Weight in a distant band can pull a mark far out, and the centre too.", "The shares of the highest filled and the lowest empty state are means over any states that are degenerate with them. Those within 0.3 eV can differ, since a flatter band nearby can outweigh that state.", "The rest of the states lies in shells that aren't named, such as most elements' outer s, or in no orbital, as between the atoms. Most metals' empty p shells aren't projected on, so their neighbours' counts and shares take in part of that weight.", "These states are calculated without spin–orbit coupling, which would split Rb 4p.", "The remaining notes are on the crystal's structure and ground state.", "The gap in r²SCAN+rVV10 is typically 20 to 30% too narrow, by our tests."], "caution": "Some of these results are doubtful; see the notes after them.", "values": {"filled_shells": {"Rb 4p": {"electrons_per_atom": 6.0, "centre_eV": -9.33, "lower_mark_eV": -9.6, "upper_mark_eV": -8.9}, "V 3d": {"electrons_per_atom": 3.1, "centre_eV": -3.38, "lower_mark_eV": -5.8, "upper_mark_eV": -2.2}, "C 2p": {"electrons_per_atom": 2.6, "centre_eV": -5.32, "lower_mark_eV": -9.6, "upper_mark_eV": -1.7}, "O 2p": {"electrons_per_atom": 4.6, "centre_eV": -3.51, "lower_mark_eV": -8.0, "upper_mark_eV": -1.5}, "N 2p": {"electrons_per_atom": 2.8, "centre_eV": -5.47, "lower_mark_eV": -9.1, "upper_mark_eV": -0.8}, "H 1s": {"electrons_per_atom": 0.6, "centre_eV": -6.15, "lower_mark_eV": -10.2, "upper_mark_eV": -3.5}, "S 3p": {"electrons_per_atom": 4.1, "centre_eV": -2.57, "lower_mark_eV": -6.5, "upper_mark_eV": -0.5}}, "shares_within_0.3_eV_of_the_valence_band_top_percent": {"S 3p": 30, "N 2p": 28, "C 2p": 28, "O 2p": 11, "H 1s": 1, "V 3d": 1, "the rest": 2}, "shares_within_0.3_eV_of_the_conduction_band_bottom_percent": {"O 2p": 42, "N 2p": 26, "C 2p": 24, "V 3d": 3, "S 3p": 1, "the rest": 3}, "shares_of_the_highest_filled_state_percent": {"N 2p": 32, "C 2p": 31, "S 3p": 29, "O 2p": 5, "H 1s": 1, "V 3d": 1, "the rest": 1}, "shares_of_the_lowest_empty_state_percent": {"O 2p": 42, "N 2p": 26, "C 2p": 24, "V 3d": 4, "S 3p": 1, "H 1s": 1, "the rest": 4}}, "structure": {"cell": {"a": 7.368, "b": 8.261, "c": 12.437, "alpha": 92.29, "beta": 91.66, "gamma": 107.65}, "sites": [["Rb", "2i", 0.1938, 0.3628, 0.4384], ["V", "2i", 0.3285, 0.1685, 0.2093], ["C", "2i", 0.0984, 0.7848, 0.237], ["C", "2i", 0.1386, 0.537, 0.8179], ["C", "2i", 0.1954, 0.9499, 0.9931], ["C", "2i", 0.2816, 0.0808, 0.8222], ["C", "2i", 0.3074, 0.0878, 0.9343], ["C", "2i", 0.3944, 0.211, 0.7643], ["C", "2i", 0.4361, 0.644, 0.0756], ["C", "2i", 0.4502, 0.2279, 0.9865], ["C", "2i", 0.4643, 0.6511, 0.1854], ["O", "2i", 0.1539, 0.2489, 0.2049], ["O", "2i", 0.217, 0.6985, 0.5538], ["O", "2i", 0.2392, 0.0892, 0.604], ["O", "2i", 0.4716, 0.3235, 0.5998], ["O", "2i", 0.4816, 0.2728, 0.3062], ["O", "2i", 0.4816, 0.2394, 0.0905], ["N", "2i", 0.0874, 0.7936, 0.1332], ["N", "2i", 0.1995, 0.9454, 0.0977], ["N", "2i", 0.3666, 0.2066, 0.6493], ["H", "2i", 0.0312, 0.5474, 0.8736], ["H", "2i", 0.1009, 0.8401, 0.947], ["H", "2i", 0.173, 0.9754, 0.7811], ["H", "2i", 0.2095, 0.6595, 0.7855], ["H", "2i", 0.2443, 0.4882, 0.8562], ["H", "2i", 0.2553, 0.7928, 0.5072], ["H", "2i", 0.3285, 0.7148, 0.6033], ["H", "2i", 0.3262, 0.5396, 0.0351], ["H", "2i", 0.379, 0.5514, 0.2327], ["S", "2i", 0.0267, 0.4, 0.7036], ["S", "2i", 0.2379, 0.9427, 0.3264]], "relaxed_in": "r²SCAN+rVV10", "starting_structure": "a measured one from the Crystallography Open Database"}, "ground_state": {"method": "r²SCAN+rVV10", "program": "our DFT code", "energy_above_hull_meV_per_atom": 316, "magnetic_order": "none"}, "notes_on_the_results": {"notes": ["What a shell has below the lowest energy that is counted, as in the 2s bands of N, O and F, is left out, so its count can be short. That limit may run through a band here, so the marks and centres of H 1s may depend on it.", "The highest energy at which Rb 4p holds most of the states is −9.19 eV, and the next band begins 0.10 eV above that."]}, "run_times": {"this_property": ["Our DFT code, r²SCAN+rVV10 single point with density of states (62 atoms, 48 k-points, 280-point k-mesh for the density of states): 3.9 min on 16 vCPUs (AMD EPYC)."]}}